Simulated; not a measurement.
{"property": "binding energies and charge levels of a defect pair", "host": "4H-SiC", "formula": "SiC", "space_group": "P6_3mc", "defect": "a vacancy of Si next to a vacancy of Si", "symbol": "v_Si–v_Si", "method": "The defects' values and the gaps are calculated by DFT, and not measured. The main ones are the hybrid HSE06's, with r²SCAN's beside them where those were obtained. The program is the DFT code (and for some runs version 0.2.0), a plane-wave PAW code, at 420 eV, with one mean-value k-point in each supercell. In every functional the cell is held at r²SCAN's lattice, and the host's sites and the distances between them are r²SCAN's. At each charge r²SCAN relaxed many starts in the small cell (sites, bonds made or broken, spins and random moves), and the best of those in the main cell. HSE06 then relaxed the best few at the charges that might be stable, with further starts where a carrier might settle on one atom. In the main cell the lowest states' energies add r²SCAN's change from that k-point to a 2×2×2 mesh. Charged cells have Kumagai and Oba's correction (Phys. Rev. B 89, 195205), by our own code, with the static permittivity. Band edges are the perfect crystal's in the same functional, a hybrid's from a coarse mesh plus r²SCAN's change to a fine one, and they aren't shifted to the measured gap. As a check of the size, r²SCAN's lowest structures were relaxed again in the large cell. There is no spin–orbit coupling, dispersion term or vibrational energy. Each run's spin is collinear and fixed. Open shells with no net spin were tried only on dangling bonds in a covalent crystal, or where some moments had turned over by themselves. Holes on separate anions were mostly tried only with parallel spins, so their net spin is undecided.", "known_error": "Against 60 measured levels of pairs, most of them in Si and none a deep one in an oxide, this method's HSE06 missed by 0.09 eV on average and by at most 0.42, so close levels or spins may be in the wrong order, and 14 of the 60 came out metastable or at or beyond a band's edge. Against 18 measured binding energies HSE06 missed by 0.21 eV on average and by at most 0.74, nearly always binding too strongly. Other functionals' values weren't checked against measurements. Levels in wide-gap oxides and nitrides are probably less sure, since they move with the share of exact exchange. The large cell moved about 95% of r²SCAN's levels and bindings by 0.09 eV or less, though it tends to move a layered host's further. Searching 61 defects again, with three times the random moves, found a lower state in HSE06 for 5 of them, by 0.2 to 0.5 eV, and at 7 of 183 stable charges.", "definitions": "The two parts are nearest neighbours of their kinds of site, and an interstitial lies beside its partner or on an atom beside it. A binding energy is the separate parts' energy less the pair's, so it's positive where they attract. At a fixed charge the parts share it in the cheapest way that their counted states allow, which may leave a hole (h⁺) or an electron (e⁻) to the crystal. At a given Fermi level each has its own stable charge, and electrons come and go at that level. A neutral defect is the lowest of its neutral state and its charged ones with their carriers given to the crystal, at the band's edge or self-trapped. Each charge has the lowest sites, shape and spin that were found for it, so a level may join states on unlike sites. Levels are thermodynamic. Stable charges, structures and unlabelled values are HSE06's. A level at or just beyond an edge is of a localised state, and may lie inside the real gap, above all where HSE06's is too narrow. Another functional's values are for the same charges, from its own valence band, and may lie outside its own gap. They're left out where no such state was obtained in it, or its lowest isn't counted. A state isn't counted if a carrier has over 30% of its weight spread on the far half of the atoms, so shallow, hydrogen-like levels are missing, and such a donor or acceptor shows as charged across the gap. Nor is one in which the host breaks down at an extreme charge, by joining its anions with more holes than the parts bring or by further atoms leaving their sites, though most that have a milder charge's shape do count, as do most pairs with v_O at +2. Such states weren't searched in full. A state's energy is its cell's less the perfect cell's, with its electrons exchanged at the valence band's top and no reservoir for its atoms. Its nearest atoms are in Å from its middle. An atom's moment is the spin in its share of the cell, which can be a neighbour's dangling bond's. A small v is a vacancy.", "notes_with_values_in_HSE06_unless_they_name_another_method": ["Some of these results are doubtful; see the notes after them."], "band_gap_eV": {"HSE06": 3.14, "r2SCAN": 2.6}, "binding_energies": {"at_fixed_charge": [{"reaction": "v_Si(0) + v_Si(0) → v_Si–v_Si(0)", "binding_eV": {"HSE06": 0.51, "r2SCAN": 0.09, "r2SCAN_in_the_large_cell": 0.07}}, {"reaction": "v_Si(-1) + v_Si(0) → v_Si–v_Si(-1)", "doubt": "Undecided, since in HSE06 it would move by +0.3 eV with the rearranged states that aren't counted.", "binding_eV": {"HSE06": 0.14, "r2SCAN": -0.24, "r2SCAN_in_the_large_cell": -0.27}}, {"reaction": "v_Si(-1) + v_Si(-1) → v_Si–v_Si(-2)", "binding_eV": {"HSE06": -0.67, "r2SCAN": -0.74, "r2SCAN_in_the_large_cell": -0.72}}, {"reaction": "v_Si(-2) + v_Si(-1) → v_Si–v_Si(-3)", "binding_eV": {"HSE06": -0.84, "r2SCAN": -0.83, "r2SCAN_in_the_large_cell": -0.81}}, {"reaction": "v_Si(-2) + v_Si(-2) → v_Si–v_Si(-4)", "binding_eV": {"HSE06": -1.36, "r2SCAN": -1.39, "r2SCAN_in_the_large_cell": -1.3}}], "by_fermi_level_in_HSE06": [{"fermi_level": "the valence band's top", "reaction": "v_Si(0) + v_Si(0) → v_Si–v_Si(0)", "binding_eV": {"HSE06": 0.51}}, {"fermi_level": "mid-gap", "reaction": "v_Si(-1) + v_Si(-1) → v_Si–v_Si(0) + 2 e⁻", "binding_eV": {"HSE06": -0.04}}, {"fermi_level": "the conduction band's bottom", "reaction": "v_Si(-4) + v_Si(-4) → v_Si–v_Si(-4) + 4 e⁻", "binding_eV": {"HSE06": -2.31}}], "between_neutral_defects_in_HSE06": {"binding_eV": {"HSE06": 0.51}, "with_their_carriers_in_the_crystal": []}}, "stable_charges_in_HSE06": [0, -1, -2, -3, -4], "charge_transition_levels": [{"transition": "(0/-1)", "above_valence_band_eV": {"HSE06": 1.66, "r2SCAN": 1.24, "r2SCAN_in_the_large_cell": 1.25}, "below_conduction_band_in_HSE06_eV": 1.48}, {"transition": "(-1/-2)", "above_valence_band_eV": {"HSE06": 2.11, "r2SCAN": 1.41, "r2SCAN_in_the_large_cell": 1.35}, "below_conduction_band_in_HSE06_eV": 1.03}, {"transition": "(-2/-3)", "above_valence_band_eV": {"HSE06": 2.6, "r2SCAN": 2.12, "r2SCAN_in_the_large_cell": 2.12}, "below_conduction_band_in_HSE06_eV": 0.54}, {"transition": "(-3/-4)", "above_valence_band_eV": {"HSE06": 2.94, "r2SCAN": 2.59, "r2SCAN_in_the_large_cell": 2.52}, "below_conduction_band_in_HSE06_eV": 0.2}], "parts_alone": {"v_Si": {"stable_charges_in_HSE06": [0, -1, -2, -3, -4], "charge_transition_levels": [{"transition": "(0/-1)", "above_valence_band_eV": {"HSE06": 1.3, "r2SCAN": 0.9, "r2SCAN_in_the_large_cell": 0.9}, "below_conduction_band_in_HSE06_eV": 1.84}, {"transition": "(-1/-2)", "above_valence_band_eV": {"HSE06": 2.42, "r2SCAN": 2.03, "r2SCAN_in_the_large_cell": 2.03}, "below_conduction_band_in_HSE06_eV": 0.72}, {"transition": "(-2/-3)", "above_valence_band_eV": {"HSE06": 2.69, "r2SCAN": 2.34, "r2SCAN_in_the_large_cell": 2.35}, "below_conduction_band_in_HSE06_eV": 0.45}, {"transition": "(-3/-4)", "above_valence_band_eV": {"HSE06": 3.11, "r2SCAN": 2.77, "r2SCAN_in_the_large_cell": 2.73}, "below_conduction_band_in_HSE06_eV": 0.03}], "levels_at_or_just_beyond_an_edge_in_HSE06": [{"transition": "(+1/0)", "above_valence_band_eV": {"HSE06": 0.0, "r2SCAN": -0.17}, "below_conduction_band_in_HSE06_eV": 3.14}]}}, "states": [{"method": "HSE06, with r²SCAN's change to the finer mesh in its energy", "charge": 3, "stable_for_fermi_levels_eV": null, "net_spin_μB": 1, "structure": "A 4-fold site of Si is empty. A 4-fold site of Si is empty. The two empty sites are 3.08 Å apart. Its largest moments, in μB, are 1.22 on C, -0.58 on C, -0.55 on C, 0.44 on C and 0.42 on C. With opposed moments it may be a broken-symmetry stand-in, in which case the true spin state and the gaps to other spins may differ.", "energy_eV": {"HSE06": 1289.871}, "of_which_Kumagai_Oba_correction_eV": 0.513}, {"method": "HSE06, with r²SCAN's change to the finer mesh in its energy", "charge": 2, "stable_for_fermi_levels_eV": null, "net_spin_μB": 2, "structure": "A 4-fold site of Si is empty. A 4-fold site of Si is empty. The two empty sites are 3.08 Å apart. Its largest moments, in μB, are 1.35 on C, -0.62 on C, -0.60 on C, 0.58 on C, 0.50 on C and 0.41 on C. With opposed moments it may be a broken-symmetry stand-in, in which case the true spin state and the gaps to other spins may differ.", "energy_eV": {"HSE06": 1289.246}, "of_which_Kumagai_Oba_correction_eV": 0.044}, {"method": "HSE06, with r²SCAN's change to the finer mesh in its energy", "charge": 1, "stable_for_fermi_levels_eV": null, "net_spin_μB": 1, "structure": "A 4-fold site of Si is empty. A 4-fold site of Si is empty. The two empty sites are 3.08 Å apart. Its largest moments, in μB, are 1.44 on C, -0.69 on C, 0.69 on C, 0.69 on C, -0.63 on C and -0.57 on C. With opposed moments it may be a broken-symmetry stand-in, in which case the true spin state and the gaps to other spins may differ.", "energy_eV": {"HSE06": 1288.948}, "of_which_Kumagai_Oba_correction_eV": -0.12}, {"method": "HSE06, with r²SCAN's change to the finer mesh in its energy", "charge": 0, "stable_for_fermi_levels_eV": [0.0, 1.66], "net_spin_μB": 2, "structure": "A 4-fold site of Si is empty. A 4-fold site of Si is empty. The two empty sites are 3.08 Å apart. Of the host's other atoms, these have drawn together: C–C from 3.08 to 1.39 Å. Of the host's other atoms, these have drawn apart: C–Si from 1.88 to 3.01 Å. Its largest moments, in μB, are -0.72 on C, 0.71 on C, 0.54 on C, 0.54 on C and 0.51 on C. With opposed moments it may be a broken-symmetry stand-in, in which case the true spin state and the gaps to other spins may differ.", "energy_eV": {"HSE06": 1288.382}, "of_which_Kumagai_Oba_correction_eV": 0, "nearest_atoms": ["C 1.49 0.19 -0.86", "C 2.16 1.40 -0.84", "C -0.77 -1.34 2.02", "C -0.78 -3.24 -0.66", "C -2.45 -0.38 -0.67", "C 0.76 1.34 2.11", "C -0.95 2.33 -0.71"], "next_state_found": {"method": "HSE06, with r²SCAN's change to the finer mesh in its energy", "higher_by_eV": {"HSE06": 0.03}, "net_spin_μB": 4, "structure": "A 4-fold site of Si is empty. A 4-fold site of Si is empty. The two empty sites are 3.08 Å apart. Of the host's other atoms, these have drawn together: C–C from 3.08 to 1.39 Å. Of the host's other atoms, these have drawn apart: C–Si from 1.88 to 3.01 Å. Its largest moments, in μB, are 0.74 on C, 0.73 on C, 0.55 on C, 0.54 on C and 0.51 on C."}}, {"method": "HSE06, with r²SCAN's change to the finer mesh in its energy", "charge": -1, "stable_for_fermi_levels_eV": [1.66, 2.11], "net_spin_μB": 3, "structure": "A 4-fold site of Si is empty. A 4-fold site of Si is empty. The two empty sites are 3.08 Å apart. Of the host's other atoms, these have drawn together: C–C from 3.08 to 1.38 Å. Of the host's other atoms, these have drawn apart: C–Si from 1.88 to 3.02 Å. Its largest moments, in μB, are 0.68 on C, 0.59 on C, 0.54 on C and 0.46 on C.", "energy_eV": {"HSE06": 1290.041}, "of_which_Kumagai_Oba_correction_eV": 0.429, "nearest_atoms": ["C 1.50 0.18 -0.88", "C 2.18 1.39 -0.87", "C -0.78 -3.23 -0.66", "C 0.76 1.35 2.01", "C -2.45 -0.38 -0.67", "C -0.77 -1.33 2.06", "C -0.95 2.32 -0.72"], "next_state_found": {"method": "HSE06, with r²SCAN's change to the finer mesh in its energy", "higher_by_eV": {"HSE06": 0.01}, "net_spin_μB": 1, "structure": "A 4-fold site of Si is empty. A 4-fold site of Si is empty. The two empty sites are 3.08 Å apart. Of the host's other atoms, these have drawn together: C–C from 3.08 to 1.38 Å. Of the host's other atoms, these have drawn apart: C–Si from 1.88 to 3.02 Å. Its largest moments, in μB, are -0.68 on C, 0.59 on C, 0.53 on C and 0.47 on C. With opposed moments it may be a broken-symmetry stand-in, in which case the true spin state and the gaps to other spins may differ."}}, {"method": "HSE06, with r²SCAN's change to the finer mesh in its energy", "charge": -2, "stable_for_fermi_levels_eV": [2.11, 2.6], "net_spin_μB": 6, "structure": "A 4-fold site of Si is empty. A 4-fold site of Si is empty. The two empty sites are 3.08 Å apart. Its largest moments, in μB, are 1.39 on C, 0.59 on C, 0.59 on C, 0.59 on C, 0.57 on C and 0.56 on C.", "energy_eV": {"HSE06": 1292.155}, "of_which_Kumagai_Oba_correction_eV": 1.189, "nearest_atoms": ["C 0.88 -0.51 0.76", "C -0.77 2.36 0.59", "C -2.44 -0.52 0.59", "C 2.44 -1.41 -1.94", "C 0.77 1.48 -1.94", "C -0.77 0.45 3.31", "C -0.90 -1.41 -1.94"], "next_state_found": {"method": "HSE06, with r²SCAN's change to the finer mesh in its energy", "higher_by_eV": {"HSE06": 0.02}, "net_spin_μB": 6, "structure": "A 4-fold site of Si is empty. A 4-fold site of Si is empty. The two empty sites are 3.08 Å apart. Its largest moments, in μB, are 1.42 on C, 0.59 on C, 0.59 on C, 0.58 on C, 0.58 on C and 0.56 on C."}}, {"method": "HSE06, with r²SCAN's change to the finer mesh in its energy", "charge": -3, "stable_for_fermi_levels_eV": [2.6, 2.94], "net_spin_μB": 5, "structure": "One Si lies between the sites, with 4 C at 1.84 to 1.95 Å and 1 Si at 2.52 Å. A 4-fold site of Si is empty, 1.15 Å from the Si. A 4-fold site of Si is empty, 2.20 Å from the Si. A 4-fold site of Si is empty, 2.20 Å from the Si. Its largest moments, in μB, are 0.67 on C, 0.64 on C, 0.63 on C, 0.62 on C, 0.61 on C and 0.39 on C.", "energy_eV": {"HSE06": 1294.751}, "of_which_Kumagai_Oba_correction_eV": 2.2, "nearest_atoms": ["Si 0.00 -0.36 0.40", "C -1.54 0.44 1.00", "C 1.54 0.44 1.00", "C -0.01 -0.63 -1.50", "C 0.00 -2.27 0.80", "C -3.17 -0.53 -1.63", "C 3.17 -0.53 -1.64", "C 0.00 -0.45 3.55", "C -1.54 2.35 -1.66", "C 1.55 2.36 -1.65", "Si 0.00 -2.41 -1.06"], "next_state_found": {"method": "HSE06, with r²SCAN's change to the finer mesh in its energy", "higher_by_eV": {"HSE06": 0.02}, "net_spin_μB": 5, "structure": "A 4-fold site of Si is empty. A 4-fold site of Si is empty. The two empty sites are 3.08 Å apart. Its largest moments, in μB, are 1.45 on C, 0.68 on C, 0.61 on C, 0.56 on C, 0.50 on C and 0.14 on C."}}, {"method": "HSE06, with r²SCAN's change to the finer mesh in its energy", "charge": -4, "stable_for_fermi_levels_eV": [2.94, 3.14], "net_spin_μB": 4, "structure": "A 4-fold site of Si is empty. A 4-fold site of Si is empty. The two empty sites are 3.08 Å apart. Its largest moments, in μB, are 1.46 on C, 0.66 on C, 0.64 on C, 0.18 on C and 0.14 on C.", "energy_eV": {"HSE06": 1297.689}, "of_which_Kumagai_Oba_correction_eV": 3.564, "nearest_atoms": ["C 0.90 -0.51 -0.74", "C 0.75 1.33 2.04", "C -0.78 -1.32 2.04", "C -0.76 -3.26 -0.70", "C 2.45 2.30 -0.70", "C -0.92 2.31 -0.69", "C -2.47 -0.36 -0.70"], "next_state_found": {"method": "HSE06, with r²SCAN's change to the finer mesh in its energy", "higher_by_eV": {"HSE06": 0.01}, "net_spin_μB": 2, "structure": "A 4-fold site of Si is empty. A 4-fold site of Si is empty. The two empty sites are 3.08 Å apart. Its largest moments, in μB, are 1.46 on C, -0.67 on C, 0.65 on C, 0.14 on C and 0.11 on C. With opposed moments it may be a broken-symmetry stand-in, in which case the true spin state and the gaps to other spins may differ."}}, {"method": "HSE06, with r²SCAN's change to the finer mesh in its energy", "charge": -5, "stable_for_fermi_levels_eV": null, "net_spin_μB": 3, "structure": "A 4-fold site of Si is empty. A 4-fold site of Si is empty. The two empty sites are 3.08 Å apart. Its largest moments, in μB, are 1.47 on C, 0.68 on C, 0.10 on C and 0.10 on C.", "energy_eV": {"HSE06": 1300.95}, "of_which_Kumagai_Oba_correction_eV": 5.256}, {"method": "HSE06, with r²SCAN's change to the finer mesh in its energy", "charge": -6, "stable_for_fermi_levels_eV": null, "net_spin_μB": 2, "structure": "A 4-fold site of Si is empty. A 4-fold site of Si is empty. The two empty sites are 3.08 Å apart. Its largest moments, in μB, are 1.47 on C.", "energy_eV": {"HSE06": 1304.602}, "of_which_Kumagai_Oba_correction_eV": 7.283}], "search": {"charges_tried": [-6, -5, -4, -3, -2, -1, 0, 1, 2, 3, 4], "r2SCAN_relaxations_in_the_small_cell": 629, "r2SCAN_relaxations_in_the_main_cell": 165, "HSE06_relaxations": 52}, "host_crystal": {"lattice": "relaxed in r²SCAN", "primitive_cell_Å": ["3.0775 0.0000 0.0000", "-1.5388 2.6652 0.0000", "0.0000 0.0000 10.0765"], "atoms_Å": ["Si 0.0000 0.0000 10.0762", "Si 0.0000 0.0000 5.0380", "Si 0.0000 1.7768 2.5194", "Si 1.5388 0.8884 7.5577", "C 0.0000 0.0000 1.8885", "C 0.0000 0.0000 6.9268", "C 0.0000 1.7768 4.4143", "C 1.5388 0.8884 9.4526"], "static_permittivity_in_r2SCAN_xx_yy_zz": [9.7, 9.7, 10.4], "supercells": {"small": {"atoms": 96, "nearest_image_Å": 10.7}, "main": {"atoms": 160, "nearest_image_Å": 12.3, "matrix": [[0, 4, 0], [2, -1, -1], [-5, -2, 0]], "k_point": [0.188, 0.145, 0.25]}, "large": {"atoms": 320, "nearest_image_Å": 15.9}}}, "notes_on_the_results": {"notes_with_values_in_HSE06_unless_they_name_another_method": ["v_Si–v_Si(0) is metastable: in r²SCAN the same atoms are 4.03 eV lower as another defect, which isn't counted and wasn't itself searched. There: One C lies 0.47 Å from a 4-fold site of Si, with 3 C at 1.53 to 1.54 Å. A 4-fold site of C is empty, 2.35 Å from the C. A 4-fold site of Si is empty, 3.48 Å from the C. The two empty sites are 1.89 Å apart. Its largest moments, in μB, are 0.55 on C, 0.52 on C and 0.50 on C.", "v_Si–v_Si(0) has another spin within 0.1 eV, so its spin is undecided.", "v_Si–v_Si(-1) is metastable: in r²SCAN the same atoms are 3.74 eV lower as another defect, which isn't counted and wasn't itself searched. There: One C lies 0.46 Å from a 4-fold site of Si, with 3 C at 1.57 Å. A 4-fold site of Si is empty, 3.46 Å from the C. A 4-fold site of C is empty, 2.34 Å from the C. The two empty sites are 1.89 Å apart. Its largest moments, in μB, are 0.53 on C, -0.52 on C, 0.48 on C and 0.44 on C. With opposed moments it may be a broken-symmetry stand-in, in which case the true spin state and the gaps to other spins may differ.", "v_Si–v_Si(-1) has another spin within 0.1 eV, so its spin is undecided.", "v_Si–v_Si(-2) is metastable: in r²SCAN the same atoms are 2.99 eV lower as another defect, which isn't counted and wasn't itself searched. There: One C lies 0.50 Å from a 4-fold site of Si, with 3 C at 1.51 to 1.55 Å. A 4-fold site of Si is empty, 3.49 Å from the C. A 4-fold site of C is empty, 2.39 Å from the C. The two empty sites are 1.88 Å apart.", "v_Si–v_Si(-2) has another spin within 0.1 eV, so its spin is undecided.", "v_Si–v_Si(-3) is metastable: in r²SCAN the same atoms are 2.81 eV lower as another defect, which isn't counted and wasn't itself searched. There: One C lies 0.46 Å from a 4-fold site of Si, with 3 C at 1.57 to 1.59 Å. A 4-fold site of Si is empty, 3.46 Å from the C. A 4-fold site of C is empty, 2.34 Å from the C. The two empty sites are 1.88 Å apart. Its largest moments, in μB, are 0.61 on C.", "v_Si–v_Si(-3) has another spin within 0.1 eV, so its spin is undecided.", "v_Si–v_Si(-3) has more of the host's atoms off their sites than at 0, so its further carriers may be held by the rearranged host as much as by the defect.", "v_Si–v_Si(-4) is metastable: in r²SCAN the same atoms are 2.01 eV lower as another defect, which isn't counted and wasn't itself searched. There: One C lies 0.76 Å from a 4-fold site of Si, with 3 C at 1.61 to 1.62 Å. A 4-fold site of Si is empty, 3.72 Å from the C. A 4-fold site of C is empty, 2.64 Å from the C. The two empty sites are 1.88 Å apart.", "v_Si–v_Si(-4) has another spin within 0.1 eV, so its spin is undecided.", "v_Si–v_Si(-4) has a charge correction of 3.6 eV, so its energy is less sure.", "v_Si–v_Si(-1) has a state in which atoms of the host have left their sites to take the further electrons, which isn't counted. It would lie under the more positive charges for a Fermi level above 1.34 eV. The state that is given lies 0.32 eV above it.", "v_Si–v_Si(+1) has a state in which atoms of the host have joined or left their sites to take the further holes, which isn't counted. It would lie under the less positive charges for a Fermi level below 1.12 eV.", "v_Si–v_Si(+2) has a state in which atoms of the host have joined or left their sites to take the further holes, which isn't counted. It would lie under the less positive charges for a Fermi level below 0.20 eV.", "v_Si(+1) is metastable: in r²SCAN the same atoms are 1.97 eV lower as another defect, which isn't counted and wasn't itself searched. There: One C lies 0.46 Å from a 4-fold site of Si, with 3 C at 1.57 to 1.58 Å. A 4-fold site of C is empty, 2.35 Å from the C. Its largest moments, in μB, are 0.59 on C.", "v_Si(0) has another spin within 0.1 eV, so its spin is undecided.", "v_Si(-4) has a charge correction of 3.2 eV, so its energy is less sure.", "In r²SCAN, at some Fermi levels, the atoms of v_Si are lower as another defect of charge +2, which isn't counted. There: One C lies 0.48 Å from a 4-fold site of Si, with 3 C at 1.53 to 1.54 Å. A 4-fold site of C is empty, 2.36 Å from the C.", "v_Si(+3) has a state in which atoms of the host have joined or left their sites to take the further holes, which isn't counted. It would lie under the less positive charges for a Fermi level below 0.23 eV."]}, "run_times": ["search of many r²SCAN relaxations, four at a time, in the small cell, 14 runs (94 to 95 atoms): 584 to 2,092 s each on 16 vCPUs (AMD EPYC).", "r²SCAN relaxation, in the main cell, 166 runs: 28 to 206 s each on 8 vCPUs (AMD EPYC).", "HSE06 band edges, in the primitive cell (8 atoms): 8 s on 32 vCPUs (AMD EPYC).", "r²SCAN band edges, in the primitive cell, 2 runs (8 atoms): 6 to 10 s each on 32 vCPUs (AMD EPYC).", "HSE06 relaxation, in the main cell, 53 runs: 5 to 133 s each on one H100.", "r²SCAN single point, in the main cell on 2×2×2 k-points, 58 runs: 26 to 243 s each on 16 vCPUs (AMD EPYC, Intel Xeon).", "r²SCAN single point, in the main cell, 26 runs: 33 to 71 s each on 8 vCPUs (AMD EPYC).", "r²SCAN relaxation, in the large cell: 31 s on 32 vCPUs (AMD EPYC).", "r²SCAN relaxation, in the large cell, 6 runs: 6 to 7 s each on one H100."]}